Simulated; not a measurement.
{"step": "SiH4* + Cl* → SiH3* + HCl*", "face": "CoSi(100)", "about": "Part of a network of reactions for the thermal atomic layer deposition of CoSi on itself. The slab was cut from the crystal at rev-vdW-DF2's lattice (a = 4.419 Å), and is 7.5 Å thick, with its lowest 50% of atoms held and Co and Si outermost. In rev-vdW-DF2 it had the lowest surface energy, by only 1 to 3%, of 29 endings of 6 low-index faces that aren't polar, each in its smallest cell, at chemical potentials midway between those of the film's equilibria with its two neighbouring solids. In rev-vdW-DF2's tests of this slab with Cl, CO and an adatom, a finer k-mesh than the energies' moved an energy of adsorption by up to 0.008 eV (0.5%), a wider cell (where the site was the same) by 0.005 eV (0.3%), and more held layers by 0.01 eV (0.7%), where the percentages are of those energies' mean size. The clean slab has no moment in rev-vdW-DF2, but r²SCAN+rVV10 has a magnetic state that is 20 meV an atom lower, which isn't used.", "method": "Plane-wave PAW DFT in our DFT code. rev-vdW-DF2 made the structures and vibrations, from starts that learned potentials proposed, and r²SCAN+rVV10, optB88-vdW and RPBE are single points on those structures. optB88-vdW is close kin to rev-vdW-DF2, so their agreement shows little, and RPBE has no dispersion, so it binds large fragments too weakly. A star marks what is adsorbed. Each fragment is alone in its cell on a clean face, where a film that grows is crowded and rough. Energies are electronic, with no zero-point energy unless they say so. The slab is Co48Si48, with its lowest 48 atoms held, in a cell of 1.17 nm² by 25 Å, with a dipole correction. Its k-mesh is 2×2 shifted for structures and 3×3 for energies, which are extrapolated from a Gaussian smearing of 0.2 eV. Each energy had a search for lower electronic states. rev-vdW-DF2's also tested for a magnet, and the other methods have spin only where it found one. Wavenumbers are with the slab held still, so by the reduced mass the stretch of a bond to one of its atoms is too low, by up to about half where that atom is much the lighter. Reactants and products are each at their lowest found, and apart, from runs that aren't among those timed here. For a metal complex that any cycle doses, a whole silane, H2, O2, O3 and N2O, that is only among the forms in which it lands from the gas. Atoms count as bonded within 1.22 times the sum of their covalent radii plus 0.1 Å, and hollows of different stacking aren't told apart.", "search": "The learned potential PET-MAD began 18 scans and 40 guesses with the bonds half made, and refined the lowest, which it also tried at 24 other places. Another learned potential climbed from 32 copies of the lowest tops. DFT tried 2 of the lowest paths, and a lower one may exist. Moves between sites and conformers are taken to be faster than the step. One calculator jumped between all these structures, which is the likely cause of any warning on its trajectory's energy.", "known_errors": ["Against 15 barriers of small molecules on Ru, Rh, Ir and NiAl, derived from measurements (three are those of functionals that match molecular beams, one of them RPBE), the mean absolute error was 0.41 eV (46% of the mean size) in rev-vdW-DF2, 0.50 (55%) in r²SCAN+rVV10, 0.35 (39%) in optB88-vdW and 0.16 (18%) in RPBE. On average rev-vdW-DF2 put the 7 from the gas 0.56 eV (77%) too low, the 5 splittings on the surface 0.29 eV (31%) too low and the 3 recombinations 0.28 eV (22%) too high. In rev-vdW-DF2, 29 differences between them of over 0.2 eV (0.87 on average) were 58% off, and 86% had the right sign. So rev-vdW-DF2 missed our pass mark (0.2 eV and 25%, with differences under 50% off and 85% right in sign). RPBE met it. Trends between faces are barely tested. No measured case had a halogen, a precursor or a large ligand, or was on Mo or a silicide.", "A random 162 steps were searched again on PET-MAD alone, about three times as hard and from another seed. In rev-vdW-DF2 its top was over 0.1 eV lower (about 14% of a typical barrier) in 24, and that much higher in 11. Only 10 of the lower ones were converged saddles that lead to the products, and those were at most 0.5 eV lower.", "As a test of the program alone, VASP made r²SCAN+rVV10 single points on the same structures for 1099 steps of smaller fragments without spin. Its barriers differed from our DFT code's by a mean 0.004 eV (0.6% of their mean size), and by at most 0.03."], "outcome": "The top is a saddle that was converged on DFT's forces, with a negative curvature along its mode. DFT relaxations from its two sides gave the structures before and after it. Those could stop at 0.05 eV/Å, so either may be a shelf and no true minimum.", "top_above_the_reactants_eV": {"rev-vdW-DF2": 0.66, "r²SCAN+rVV10": 0.71, "optB88-vdW": 0.69, "RPBE": 0.68, "range": "0.05 eV, 7% of their mean size (0.05 eV without RPBE)"}, "reaction_energy_eV": {"rev-vdW-DF2": 0.57, "r²SCAN+rVV10": 0.58, "optB88-vdW": 0.67, "RPBE": 0.63, "range": "0.10 eV, 16% of their mean size (0.10 eV without RPBE)", "signs": "agree"}, "rates": {"about": "By transition-state theory, at kT/h over the highest in free energy of the top and the two sides, with no tunnelling, diffusion or count of equivalent paths. Where two fragments meet, a constant is per site, and is to be multiplied by both coverages. The adsorbate's atoms vibrate harmonically on a rigid slab, with imaginary modes and those under 50 cm⁻¹ raised to that, which understates the entropy of what is loosely bound.", "°C": [200, 300, 400], "forward": {"rev-vdW-DF2_zero_point_change_to_the_top_eV": -0.05, "rev-vdW-DF2_prefactor_over_the_top_at_300_°C_per_s": "4.0e+12", "log10_rate_constant_per_s": {"rev-vdW-DF2": [6.0, 7.2, 8.0], "r²SCAN+rVV10": [5.5, 6.8, 7.7], "optB88-vdW": [5.8, 7.0, 7.8], "RPBE": [5.8, 7.0, 7.9], "range": [0.5, 0.4, 0.3], "range_without_RPBE": [0.5, 0.4, 0.3]}}, "backward": {"rev-vdW-DF2_zero_point_change_to_the_top_eV": -0.05, "rev-vdW-DF2_prefactor_over_the_top_at_300_°C_per_s": "7.3e+11", "log10_rate_constant_per_s": {"rev-vdW-DF2": [11.4, 11.5, 11.5], "r²SCAN+rVV10": [11.0, 11.1, 11.2], "optB88-vdW": [12.2, 12.1, 12.0], "RPBE": [11.9, 11.8, 11.8], "range": [1.2, 1.0, 0.8], "range_without_RPBE": [1.2, 1.0, 0.8]}}}, "in_rev-vdW-DF2": {"apart": {"SiH4*": "Si to 1 Co and 1 Si; H to 1 Co; H to 1 Si", "Cl*": "Cl to 1 Co and 1 Si", "HCl*": "Cl to 1 Co", "SiH3*": "Si to 2 Co and 2 Si; H to 1 Co"}, "along_the_path": {"before": {"eV_against_the_top_on_the_structures_mesh": -0.59, "parting_Si1–H4_Å": 1.61, "forming_H4–Cl6_Å": 2.77, "bonded": "Si to 1 Co and 1 Si; H to 1 Si; H to 1 Co; Cl to 1 Co"}, "top": {"eV_against_the_top_on_the_structures_mesh": 0.0, "parting_Si1–H4_Å": 2.12, "forming_H4–Cl6_Å": 1.43, "bonded": "Si to 1 Co and 1 Si; H to 1 Co; Cl to 1 Co"}, "after": {"eV_against_the_top_on_the_structures_mesh": -0.04, "parting_Si1–H4_Å": 2.57, "forming_H4–Cl6_Å": 1.33, "bonded": "Si to 1 Co and 1 Si; H to 1 Co; Cl to 1 Co"}}, "at_the_top": {"bonds_to_the_slab_Å": {"Si1–Co(s)": [2.33], "Si1–Si(s)": [2.36], "H5–Co(s)": [1.56], "Cl6–Co(s)": [2.31]}, "own_bonds_Å": {"Si1–H2": 1.49, "Si1–H3": 1.5, "Si1–H5": 1.72, "H4–Cl6": 1.43}, "bader_charge_e": -0.22, "bader_charges_e": {"Si1": 1.62, "H2": -0.64, "H3": -0.63, "H4": 0.21, "H5": -0.43, "Cl6": -0.36}, "work_function_eV": {"clean": 4.79, "with_it": 4.77}, "d_band_centre_of_the_bonded_atoms_when_clean_eV": -1.05, "largest_move_of_a_slab_atom_Å": 0.14, "wavenumbers_cm-1": "57i 68 88 179 219 289 385 431 510 569 580 684 896 1080 1300 1692 2111 2138", "structure_Å": "Si1 0.00 0.00 2.05; H2 -1.20 -0.48 2.80; H3 1.03 0.51 3.01; H4 1.49 -1.50 2.21; H5 -0.40 1.58 1.52; Cl6 2.76 -2.14 2.33; Si(s) 0.67 -1.10 0.07; Co(s) -0.37 1.11 0.04; Co(s) 2.84 -2.15 0.02"}}, "run_times": ["a search for a fragment's poses with the learned potential PET-MAD (101 atoms): 378 s on 16 vCPUs (AMD EPYC).", "a search for a step's saddles with the learned potential PET-MAD (102 atoms): 3,394 s on 16 vCPUs (AMD EPYC).", "rev-vdW-DF2 search for a saddle and its ends in our DFT code, with the learned potential PET-MAD choosing the steps (102 atoms): 782 s on 16 vCPUs (AMD EPYC).", "rev-vdW-DF2 relaxation of a slab in our DFT code (96 atoms): 26 s on 16 vCPUs (AMD EPYC).", "rev-vdW-DF2 single point on a slab in our DFT code, with a search for lower electronic states, 3 runs (96 to 102 atoms): 18 to 479 s each on 16 vCPUs (AMD EPYC).", "r²SCAN+rVV10 single point on a slab in our DFT code, with a search for lower electronic states, 2 runs (96 to 102 atoms): 173 to 236 s each on 16 vCPUs (AMD EPYC).", "optB88-vdW single point on a slab in our DFT code, with a search for lower electronic states, 2 runs (96 to 102 atoms): 42 to 67 s each on 16 vCPUs (AMD EPYC).", "RPBE single point on a slab in our DFT code, with a search for lower electronic states, 2 runs (96 to 102 atoms): 36 to 56 s each on 16 vCPUs (AMD EPYC).", "searches for saddles and their ends with a learned potential, and not DFT (102 atoms): 7 s on one shared H100.", "rev-vdW-DF2 force constants of an adsorbate by finite differences in our DFT code (102 atoms): 803 s on 16 vCPUs (AMD EPYC)."]}